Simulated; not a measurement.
{"formula": "RbAgHfS3", "space_group": "P2_1/m", "property": "relaxed structure and formation energy", "method": {"name": "r²SCAN", "program": "dft", "known_error": "On compounds other than oxides and halides in our tests, it missed measured formation enthalpies by 0.06 eV per atom and volumes by 1.6% on average. Its competing phases and elements may have used any of our builds. Put on one zero, their energies agreed within 0.13 meV per atom in nine of ten, but about one magnetic run in fifty ended in another state."}, "notes": ["A learned potential took the relaxation's first steps, and DFT finished it. No distortion of lower symmetry was looked for, except any that an order of spins or orbitals brings, so the crystal may be unstable against one.", "The values with spin–orbit coupling rest on a further run, with no atom moved. All the others leave it out.", "The hull is built from a list of measured and predicted phases of these elements, in the same method. Most of those were relaxed by a learned potential and then loosely by DFT, which in a few left the potential's cell as it was.", "In our tests the cohesive energies of 22 transition metals missed by 0.4 eV per atom on average, and a compound carries its elements' errors in proportion.", "A label such as S1 counts that element's sites, in the structure's order.", "The formation energy is relative to bcc Rb, fcc Ag, hcp Hf and orthorhombic S₈.", "r²SCAN puts Cu's and Ag's filled d levels too high, so such a compound's gap is typically 0.6 to 1.1 eV too narrow, and can close."], "caution": "Some of these results are doubtful; see the notes after them.", "structure": {"cell": {"a": 8.555, "b": 3.838, "c": 9.626, "beta": 110.81}, "sites": [["Rb", "2e", 0.2373, 0.25, 0.2685], ["Ag", "2e", 0.0699, 0.25, 0.6074], ["Hf", "2e", 0.682, 0.25, 0.1546], ["S", "2e", 0.1311, 0.25, 0.8794], ["S", "2e", 0.531, 0.25, 0.8657], ["S", "2e", 0.7444, 0.25, 0.4287]], "relaxed_in": "r²SCAN", "before_relaxation": {"source": "a calculated one from the Open Quantum Materials Database", "space_group": "P2_1/m", "cell": {"a": 8.61, "b": 3.85, "c": 9.696, "beta": 111.24}, "sites": [["Rb", "2e", 0.2384, 0.25, 0.268], ["Ag", "2e", 0.0734, 0.25, 0.6094], ["Hf", "2e", 0.6819, 0.25, 0.1548], ["S", "2e", 0.133, 0.25, 0.8803], ["S", "2e", 0.5304, 0.25, 0.8664], ["S", "2e", 0.7438, 0.25, 0.4283]]}}, "values": {"formation_energy_eV_per_atom": -1.378, "energy_above_hull_meV_per_atom": 0, "cohesive_energy_eV_per_atom": 4.52, "band_gap_eV": 1.27, "gap_is_direct": false, "least_direct_gap_eV": 1.32, "density_g_per_cm3": 5.26, "volume_Å3_per_atom": 24.62, "magnetic_order": "none", "formation_energy_with_spin_orbit_eV_per_atom": -1.375, "band_gap_with_spin_orbit_eV": 1.26, "least_direct_gap_with_spin_orbit_eV": 1.32, "dimensions_of_bonding": 3, "is_polar": false, "nearest_neighbours_Å": {"Ag–S": 2.48, "Hf–S": 2.5, "Rb–S": 3.33}, "neighbours": {"Rb": "8 S (7 at 3.33 to 3.53 and 1 at 4.05 Å), 3 Ag (2 at 3.78 and 1 at 4.00 Å) and 2 Rb at 3.84 Å", "Ag": "4 S (1 at 2.48, 2 at 2.59 and 1 at 2.70 Å), 2 Ag at 2.76 Å and 2 Hf at 3.16 Å [AgS₄ tetrahedron, angles 96 to 117°]", "Hf": "6 S at 2.50 to 2.62 Å and 2 Ag at 3.16 Å [HfS₆ octahedron, angles 82 to 103°]", "S1": "1 Ag at 2.48 Å, 2 Hf at 2.59 Å and 3 Rb at 3.53 Å", "S2": "3 Hf (2 at 2.61 and 1 at 2.62 Å) and 2 Rb at 3.33 Å", "S3": "1 Hf at 2.50 Å, 3 Ag (2 at 2.59 and 1 at 2.70 Å) and 3 Rb (2 at 3.45 and 1 at 4.05 Å)"}, "shortest_distances_of_other_pairs_Å": {"Hf–Hf": 3.84}, "lowest_mixture_of_other_formulas": [{"formula": "Rb2HfS3", "space_group": "Pnma", "share_of_atoms": 0.4, "formation_energy_eV_per_atom": -1.734, "structure_is_from": "Alexandria"}, {"formula": "HfS2", "space_group": "P-3m1", "share_of_atoms": 0.3, "formation_energy_eV_per_atom": -1.804, "structure_is_from": "the Materials Project"}, {"formula": "RbAg5S3", "space_group": "P-62c", "share_of_atoms": 0.3, "formation_energy_eV_per_atom": -0.402, "structure_is_from": "the Materials Project"}], "energy_above_that_mixture_meV_per_atom": -22}, "notes_on_the_results": {"notes": ["Through its 4 S, Ag shares edges with 2 Ag and 2 Hf, and corners with 2 Ag (Ag–S–Ag 96°) and 1 Hf. Through its 6 S, Hf shares edges with 2 Ag and 4 Hf, and a corner with 1 Ag. That count leaves out Rb.", "Another structure of this formula, one from OQMD in space group Pnma, lies 1 meV per atom below the crystal, which counts as a tie, and has nearly the same volume.", "No moments survive from a start with parallel spins.", "The band gap is indirect, from Γ to the zone-boundary point k = (0, 0, 0.5). The least direct gap lies at Γ. Here k is in the reciprocal axes of the conventional cell."]}, "run_times": {"relaxation_and_ground_state": ["The learned potential PET-MAD, first guess at the structure, which DFT may not use (12 atoms): 14 s on 4 vCPUs (Intel Xeon).", "r²SCAN single point, 3 runs (12 atoms): from 12 s (30 k-points) to 41 s (140 k-points) on 4 vCPUs (Intel Xeon), summing to 82 s.", "r²SCAN relaxation (12 atoms, 36 k-points, 7 steps): 31 s on 4 vCPUs (Intel Xeon).", "r²SCAN single point with band energies (12 atoms, 36 k-points, bands at 85 k-points): 11 s on 16 vCPUs (Intel Xeon).", "r²SCAN single point with band energies (12 atoms, 36 k-points, bands at 21 k-points): 40 s on 4 vCPUs (Intel Xeon).", "r²SCAN+SOC single point with band energies (12 atoms, 30 k-points, bands at 12 k-points): 17 s on 16 vCPUs (Intel Xeon).", "Together these used 19 vCPU-minutes."]}}